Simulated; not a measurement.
{"formula": "Cs2TiBr6", "space_group": "Fm-3m", "property": "refractive index and optical absorption", "method": {"name": "r²SCAN+rVV10 by independent particles, moved to HSE06's gap, without excitons, local fields, phonons or spin–orbit coupling", "program": "dft", "known_error": "In our tests on 54 crystals with direct gaps over 1.2 eV, it missed the refractive index measured below the gap by 3% on average, while Abbe numbers were about a quarter too high, and absorption near the edge was often only half the measured."}, "notes": ["The onsets share the error of HSE06's gap. We have no test on such crystals, and in our tests on other compounds of early transition metals HSE06 was usually wider than the measured gap, mostly an edge of absorption, by 0.4 to 1.0 eV.", "The remaining notes are on the crystal's structure and ground state.", "The gap of a halide in r²SCAN+rVV10 is typically 25 to 35% too narrow, by our tests."], "caution": "Some of these results are doubtful; see the notes after them.", "structure": {"cell": {"a": 10.618}, "sites": [["Cs", "8c", 0.25, 0.25, 0.25], ["Ti", "4a", 0, 0, 0], ["Br", "24e", 0.2372, 0, 0]], "relaxed_in": "r²SCAN+rVV10", "starting_structure": "a calculated one, made by putting other elements into a structure from the Materials Project or the Crystallography Open Database and relaxing it with the learned potential PET-OMat"}, "values": {"refractive_index_at_long_wavelengths": 2.02, "electronic_permittivity": 4.08, "refractive_index_at_589_nm": 2.17, "abbe_number": null, "onset_of_direct_absorption_at_1_per_μm_eV": 2.87, "onset_above_band_gap_eV": 0.16, "onset_of_direct_absorption_at_10_per_μm_eV": 3.04, "direct_absorption_at_589_nm_per_μm": 0, "efficiency_of_an_ideal_solar_cell_0.5_μm_thick_by_direct_absorption_percent": 6.1}, "ground_state": {"method": "r²SCAN+rVV10", "program": "dft", "energy_above_hull_meV_per_atom": 0, "magnetic_order": "none"}, "notes_on_the_results": {"notes": ["Every transition is moved up by 0.91 eV, which makes the least direct gap 2.74 eV, as in HSE06. The band gap in HSE06 is 2.71 eV, and without phonons nothing is absorbed between the two.", "The transition across r²SCAN+rVV10's least direct gap, at X, is forbidden or nearly so: its Kane energy 2|p|²/m is under 0.01 eV. The first transition at that point whose mean Kane energy is 1 eV or more lies 0.49 eV higher.", "Up to 10 eV, the mean ε₂, smoothed by 0.1 eV, has 5 peaks, of which the lowest in energy and the most prominent are 5.7 at 3.2 eV, 3.8 at 3.7 eV, 4.4 at 4.9 eV and 3.7 at 6.5 eV.", "The index rises by 0.1846 from 656 to 486 nm, for an Abbe number of 6.4, which doesn't count, since the crystal absorbs at or near those wavelengths.", "Sunlight (AM1.5G) offers 3.9 mA/cm² above the band gap of 2.71 eV, of which a film 500 nm thick on a mirror, with no reflection at its front, absorbs 2.8. With only the radiative loss of a perfect absorber with that gap, a film's efficiency would be 6.1%.", "Spin–orbit coupling, which is left out, narrows the band gap by 0.09 eV, and may move the onsets by as much."]}, "run_times": {"this_property": ["HSE06 single point with band energies (9 atoms, 3×3×3 k-mesh, bands at 3 k-points): 10 s on 16 vCPUs (AMD EPYC).", "r²SCAN+rVV10 single point with independent-particle optics (9 atoms, 4×4×4 k-mesh, 93 bands, k·p interpolation between the k-points): 19 s on 4 vCPUs (AMD EPYC).", "r²SCAN+rVV10 single point with independent-particle optics (9 atoms, 4×4×4 k-mesh, 1 k-point for the optics, 24 empty bands): 14 s on 4 vCPUs (AMD EPYC).", "Together these used 4.9 vCPU-minutes."]}}